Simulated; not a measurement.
{"formula": "Sr3Al2MoO9", "space_group": "P-3m1", "property": "refractive index and optical absorption", "method": {"name": "r²SCAN by independent particles, moved to HSE06's gap, without excitons, local fields, phonons or spin–orbit coupling", "program": "dft", "known_error": "In our tests on 54 crystals with direct gaps over 1.2 eV, it missed the refractive index measured below the gap by 3% on average, while Abbe numbers were about a quarter too high, and absorption near the edge was often only half the measured."}, "notes": ["The onsets share the error of HSE06's gap. In our tests on 25 oxides of early transition metals to which it gave 2 to 4 eV, HSE06 missed the measured gap, mostly an edge of absorption, by 0.4 eV on average, and was usually too wide.", "The remaining notes are on the crystal's structure and ground state.", "The gap in r²SCAN is typically 20 to 30% too narrow, by our tests."], "values": {"refractive_index_at_long_wavelengths": 2.15, "electronic_permittivity": 4.64, "refractive_index_at_589_nm": 2.26, "refractive_index_at_589_nm_by_polarisation": {"across c": 2.25, "along c": 2.28}, "birefringence_at_long_wavelengths": 0.022, "birefringence_at_589_nm": 0.026, "abbe_number": null, "onset_of_direct_absorption_at_1_per_μm_eV": 2.91, "onset_above_band_gap_eV": 0.28, "onset_of_direct_absorption_at_10_per_μm_eV": 3.83, "direct_absorption_at_589_nm_per_μm": 0, "efficiency_of_an_ideal_solar_cell_0.5_μm_thick_by_direct_absorption_percent": 5.2}, "structure": {"cell": {"a": 5.422, "c": 6.67}, "sites": [["Sr", "1a", 0, 0, 0], ["Sr", "2d", "1/3", "2/3", 0.3167], ["Al", "2d", "1/3", "2/3", 0.8526], ["Mo", "1b", 0, 0, 0.5], ["O", "3e", 0.5, 0, 0], ["O", "6i", 0.167, 0.833, 0.6651]], "relaxed_in": "r²SCAN", "starting_structure": "a calculated one from the Alexandria database"}, "ground_state": {"method": "r²SCAN", "program": "dft", "energy_above_hull_meV_per_atom": 2, "magnetic_order": "none"}, "notes_on_the_results": {"notes": ["Every transition is moved up by 0.96 eV, which makes the least direct gap 2.73 eV, as in HSE06. The band gap in HSE06 is 2.64 eV, and without phonons nothing is absorbed between the two.", "The transition across r²SCAN's least direct gap, at Γ, is forbidden or nearly so: its Kane energy 2|p|²/m is under 0.01 eV. The first transition at that point whose mean Kane energy is 1 eV or more lies 1.37 eV higher.", "Some polarisation reaches 1 per μm at 2.90 eV, and at 3.03 eV all of them do, a spread of 0.13 eV. By axis, it is first reached at 2.90 eV across c and 3.03 eV along c.", "Up to 10 eV, the mean ε₂, smoothed, has peaks of 0.70 at 3.0 eV, 9.0 at 4.5 eV and 2.6 at 5.9 eV.", "The mean index rises by 0.1053 from 656 to 486 nm, for an Abbe number of 12.0, which doesn't count, since the crystal absorbs at or near those wavelengths.", "Sunlight (AM1.5G) offers 4.7 mA/cm² above the band gap of 2.64 eV, of which a film 500 nm thick on a mirror, with no reflection at its front, absorbs 2.4 by direct transitions. With only the radiative loss of a perfect absorber with that gap, a film's efficiency would be 5.2%."]}, "run_times": {"this_property": ["HSE06 single point (15 atoms, 72 k-points): 14 s on 16 vCPUs (AMD EPYC).", "r²SCAN single point with independent-particle optics, 2 runs (15 atoms, 5×5×5 k-mesh): 10 s (1 k-point for the optics, 41 empty bands) and 4.8 min (60 empty bands) on 4 vCPUs (AMD EPYC).", "Together these used 24 vCPU-minutes."]}}